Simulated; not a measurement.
{"step": "CHC(O)CHC(O)O* → CC(O)CHC(O)O* + H*", "face": "Pt(111)", "about": "Part of a network of reactions for the thermal atomic layer deposition of Pt on itself. The slab was cut from the crystal at rev-vdW-DF2's lattice (a = 3.954 Å), and is 6.8 Å thick, with its lowest 50% of atoms held. In rev-vdW-DF2's tests of this slab with Cl, CO and an adatom, a finer k-mesh than the energies' moved an energy of adsorption by up to 0.02 eV (1.5%), a wider cell (where the site was the same) by 0.03 eV (1.7%), and more held layers by 0.04 eV (2.7%), where the percentages are of those energies' mean size.", "method": "Plane-wave PAW DFT in our DFT code. rev-vdW-DF2 made the structures and vibrations, from starts that learned potentials proposed, and r²SCAN+rVV10, optB88-vdW and RPBE are single points on those structures. optB88-vdW is close kin to rev-vdW-DF2, so their agreement shows little, and RPBE has no dispersion, so it binds large fragments too weakly. A star marks what is adsorbed. Each fragment is alone in its cell on a clean face, where a film that grows is crowded and rough. Energies are electronic, with no zero-point energy unless they say so. The slab is Pt76, with its lowest 38 atoms held, in a cell of 1.29 nm² by 25 Å, with a dipole correction. Its k-mesh is 2×2 shifted for structures and 3×3 shifted for energies, which are extrapolated from a Gaussian smearing of 0.2 eV. Each energy had a search for lower electronic states. rev-vdW-DF2's also tested for a magnet, and the other methods have spin only where it found one. Wavenumbers are with the slab held still, so by the reduced mass the stretch of a bond to one of its atoms is too low, by up to about half where that atom is much the lighter. Reactants and products are each at their lowest found, and apart, from runs that aren't among those timed here. Atoms count as bonded within 1.22 times the sum of their covalent radii plus 0.1 Å, and hollows of different stacking aren't told apart.", "search": "The learned potential PET-MAD began 18 scans and 40 guesses with the bonds half made, and refined the lowest, which it also tried at 24 other places. Another learned potential climbed from 32 copies of the lowest tops. DFT tried 3 of the lowest paths, and a lower one may exist. Moves between sites and conformers are taken to be faster than the step. One calculator jumped between all these structures, which is the likely cause of any warning on its trajectory's energy.", "known_errors": ["Against 15 barriers of small molecules on Ru, Rh, Ir and NiAl, derived from measurements (three are those of functionals that match molecular beams, one of them RPBE), the mean absolute error was 0.41 eV (46% of the mean size) in rev-vdW-DF2, 0.50 (55%) in r²SCAN+rVV10, 0.35 (39%) in optB88-vdW and 0.16 (18%) in RPBE. On average rev-vdW-DF2 put the 7 from the gas 0.56 eV (77%) too low, the 5 splittings on the surface 0.29 eV (31%) too low and the 3 recombinations 0.28 eV (22%) too high. In rev-vdW-DF2, 29 differences between them of over 0.2 eV (0.87 on average) were 58% off, and 86% had the right sign. So rev-vdW-DF2 missed our pass mark (0.2 eV and 25%, with differences under 50% off and 85% right in sign). RPBE met it. Trends between faces are barely tested. No measured case had a halogen, a precursor or a large ligand, or was on Mo or a silicide.", "A random 162 steps were searched again on PET-MAD alone, about three times as hard and from another seed. In rev-vdW-DF2 its top was over 0.1 eV lower (about 14% of a typical barrier) in 24, and that much higher in 11. Only 10 of the lower ones were converged saddles that lead to the products, and those were at most 0.5 eV lower.", "As a test of the program alone, VASP made r²SCAN+rVV10 single points on the same structures for 1099 steps of smaller fragments without spin. Its barriers differed from our DFT code's by a mean 0.004 eV (0.6% of their mean size), and by at most 0.03."], "outcome": "The top is a saddle that was converged on DFT's forces, with a negative curvature along its mode. DFT relaxations from its two sides gave the structures before and after it. Those could stop at 0.05 eV/Å, so either may be a shelf and no true minimum.", "top_above_the_reactants_eV": {"rev-vdW-DF2": 0.9, "r²SCAN+rVV10": 0.83, "optB88-vdW": 1.01, "RPBE": 0.94, "range": "0.18 eV, 20% of their mean size (0.18 eV without RPBE)"}, "reaction_energy_eV": {"rev-vdW-DF2": 0.06, "r²SCAN+rVV10": -0.06, "optB88-vdW": 0.18, "RPBE": 0.12, "range": "0.24 eV, 229% of their mean size (0.24 eV without RPBE)", "signs": "differ"}, "rates": {"about": "By transition-state theory, at kT/h over the highest in free energy of the top and the two sides, with no tunnelling, diffusion or count of equivalent paths. Where two fragments meet, a constant is per site, and is to be multiplied by both coverages. The adsorbate's atoms vibrate harmonically on a rigid slab, with imaginary modes and those under 50 cm⁻¹ raised to that, which understates the entropy of what is loosely bound.", "°C": [200, 300, 400], "forward": {"rev-vdW-DF2_zero_point_change_to_the_top_eV": -0.14, "rev-vdW-DF2_prefactor_over_the_top_at_300_°C_per_s": "7.7e+12", "log10_rate_constant_per_s": {"rev-vdW-DF2": [4.8, 6.2, 7.3], "r²SCAN+rVV10": [5.5, 6.8, 7.8], "optB88-vdW": [3.6, 5.3, 6.5], "RPBE": [4.3, 5.8, 6.9], "range": [1.9, 1.5, 1.3], "range_without_RPBE": [1.9, 1.5, 1.3]}}, "backward": {"rev-vdW-DF2_zero_point_change_to_the_top_eV": 0.03, "rev-vdW-DF2_prefactor_over_the_top_at_300_°C_per_s": "6.4e+12", "log10_rate_constant_per_s": {"rev-vdW-DF2": [3.6, 5.2, 6.4], "r²SCAN+rVV10": [3.0, 4.7, 5.9], "optB88-vdW": [3.7, 5.3, 6.4], "RPBE": [3.7, 5.3, 6.4], "range": [0.7, 0.6, 0.5], "range_without_RPBE": [0.7, 0.6, 0.5]}}}, "in_rev-vdW-DF2": {"apart": {"CHC(O)CHC(O)O*": "C to 2 Pt; C to 1 Pt; O to 1 Pt (×2)", "CC(O)CHC(O)O*": "C to 3 Pt; C to 1 Pt; O to 1 Pt (×2)", "H*": "H to 3 Pt"}, "along_the_path": {"before": {"eV_against_the_top_on_the_structures_mesh": 0.0, "parting_C1–H2_Å": 1.23, "bonded": "C to 3 Pt; H to 1 Pt; C to 1 Pt; O to 1 Pt (×2)"}, "top": {"eV_against_the_top_on_the_structures_mesh": 0.0, "parting_C1–H2_Å": 1.33, "bonded": "C to 3 Pt; H to 1 Pt; C to 1 Pt; O to 1 Pt (×2)"}, "after": {"eV_against_the_top_on_the_structures_mesh": -0.61, "parting_C1–H2_Å": 2.5, "bonded": "C to 3 Pt; H to 1 Pt; C to 1 Pt; O to 1 Pt (×2)"}}, "at_the_top": {"bonds_to_the_slab_Å": {"C1–Pt(s)": [2.0, 2.11, 2.13], "H2–Pt(s)": [1.7], "C5–Pt(s)": [2.15], "O8–Pt(s)": [2.14], "O9–Pt(s)": [2.14]}, "own_bonds_Å": {"C1–H2": 1.33, "C1–C3": 1.53, "C3–O4": 1.2, "C3–C5": 1.51, "C5–H6": 1.1, "C5–C7": 1.49, "C7–O8": 1.29, "C7–O9": 1.29}, "bader_charge_e": -0.74, "bader_charges_e": {"C1": -0.3, "H2": 0.09, "C3": 1.08, "O4": -1.05, "C5": -0.08, "H6": 0.1, "C7": 1.5, "O8": -1.04, "O9": -1.04}, "work_function_eV": {"clean": 5.95, "with_it": 6.18}, "d_band_centre_of_the_bonded_atoms_when_clean_eV": -2.18, "largest_move_of_a_slab_atom_Å": 0.24, "wavenumbers_cm-1": "119i 57 99 136 220 270 291 311 354 433 458 523 549 597 660 681 840 870 901 928 1038 1190 1245 1330 1723 1810 3030", "structure_Å": "C1 0.00 0.00 1.25; H2 -0.34 -1.23 1.65; C3 -0.22 0.63 2.63; O4 0.09 0.18 3.70; C5 -1.05 1.84 2.30; H6 -2.04 1.87 2.79; C7 -0.35 3.14 2.20; O8 -1.07 4.21 2.12; O9 0.94 3.14 2.13; Pt(s) -0.77 -1.57 0.04; Pt(s) -1.18 1.40 0.20; Pt(s) 1.61 0.25 0.10; Pt(s) -1.44 4.28 0.01; Pt(s) 1.29 3.09 0.02"}}, "run_times": ["a search for a fragment's poses with the learned potential PET-MAD (85 atoms): 915 s on 16 vCPUs (Intel Xeon).", "a search for a step's saddles with the learned potential PET-MAD (85 atoms): 939 s on 16 vCPUs (Intel Xeon).", "rev-vdW-DF2 search for a saddle and its ends in our DFT code, with the learned potential PET-MAD choosing the steps (85 atoms): 2,175 s on 16 vCPUs (Intel Xeon).", "rev-vdW-DF2 relaxation of a slab in our DFT code (76 atoms): 85 s on 16 vCPUs (Intel Xeon).", "rev-vdW-DF2 single point on a slab in our DFT code, with a search for lower electronic states, 3 runs (76 to 85 atoms): 26 to 985 s each on 16 vCPUs (AMD EPYC, Intel Xeon).", "r²SCAN+rVV10 single point on a slab in our DFT code, with a search for lower electronic states, 2 runs (76 to 85 atoms): 201 to 1,727 s each on 16 vCPUs (AMD EPYC, Intel Xeon).", "optB88-vdW single point on a slab in our DFT code, with a search for lower electronic states, 2 runs (76 to 85 atoms): 106 to 188 s each on 16 vCPUs (AMD EPYC, Intel Xeon).", "RPBE single point on a slab in our DFT code, with a search for lower electronic states, 2 runs (76 to 85 atoms): 88 to 127 s each on 16 vCPUs (AMD EPYC, Intel Xeon).", "searches for saddles and their ends with a learned potential, and not DFT (85 atoms): 18 s on one shared H100.", "rev-vdW-DF2 force constants of an adsorbate by finite differences in our DFT code, 2 runs (85 atoms): 608 to 2,165 s each on 16 vCPUs (AMD EPYC, Intel Xeon)."]}